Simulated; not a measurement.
{"formula": "Ba6YCu3O11", "space_group": "Cm", "property": "orbital make-up of the electronic states", "method": {"name": "r²SCAN, with Löwdin's projections of the states", "program": "our DFT code", "known_error": "In our tests on 61 crystals, our DFT code and VASP agreed within 0.05 eV on a centre and 1 point on a share nine times in ten, but another choice of orbitals often changes a share by 10 to 60% of itself, and typically moves a centre by 0.1 eV, or by 0.3 for an early metal's d and 0.7 for a metal's p."}, "notes": ["Our DFT code projects the states on free atoms' orbitals, made orthogonal by Löwdin's method, and our own script averages over energy, so counts and shares are approximate.", "A shell's centre is the mean energy of the middle 80% of its filled states, over all its element's atoms, and its marks are the means around their 10% and 90% points. Its count includes its share of the bonds, so a formally empty shell has one too.", "What a shell has below the lowest energy that is counted, as in the 2s bands of N, O and F, is left out, so its count can be short.", "Energies are from the valence-band top, and states are counted down to −12 eV, or −17 for Ba 5p. A shell may have gaps between its marks, so its centre is a mean and needn't be a level. Weight in a distant band can pull a mark far out, and the centre too.", "The shares of the highest filled and the lowest empty state are means over any states that are degenerate with them. Those within 0.3 eV can differ, since a flatter band nearby can outweigh that state.", "The rest of the states lies in shells that aren't named, such as most elements' outer s, or in no orbital, as between the atoms. Most metals' empty p shells aren't projected on, so their neighbours' counts and shares take in part of that weight.", "The empty d shell of Ba is projected on for the shares, and not for the counts.", "The d shells of Ba and Y are wide enough to take in part of the neighbours' states, so their weight in the filled states can be too high.", "These states are calculated without spin–orbit coupling, which would split Ba 5p.", "The remaining notes are on the crystal's structure and ground state.", "r²SCAN can choose the wrong magnetic order, or give one to a crystal that really has none."], "caution": "The crystal's structure or ground state is in some doubt; see the notes after the results.", "structure": {"cell": {"a": 22.136, "b": 4.038, "c": 8.074, "beta": 100.5}, "sites": [["Ba", "2a", 0, 0, 0], ["Ba", "2a", 0.0003, 0, 0.4938], ["Ba", "2a", 0.1802, 0, 0.087], ["Ba", "2a", 0.1797, 0, 0.5863], ["Ba", "2a", 0.8083, 0, 0.4003], ["Ba", "2a", 0.8084, 0, 0.9014], ["Y", "2a", 0.401, 0, 0.697], ["Cu", "2a", 0.3906, 0, 0.192], ["Cu", "2a", 0.5971, 0, 0.295], ["Cu", "2a", 0.5974, 0, 0.7957], ["O", "2a", 0.3002, 0, 0.1468], ["O", "2a", 0.2976, 0, 0.6456], ["O", "2a", 0.3989, 0, 0.4187], ["O", "2a", 0.3989, 0, 0.9736], ["O", "2a", 0.5132, 0, 0.2531], ["O", "2a", 0.5141, 0, 0.754], ["O", "2a", 0.5966, 0, 0.0457], ["O", "2a", 0.5962, 0, 0.5441], ["O", "2a", 0.684, 0, 0.8402], ["O", "2a", 0.6842, 0, 0.3372], ["O", "2a", 0.92, 0, 0.7071]], "relaxed_in": "r²SCAN", "starting_structure": "a calculated one from the Alexandria database"}, "values": {"filled_shells": {"Ba 5p": {"electrons_per_atom": 5.9, "centre_eV": -11.28, "lower_mark_eV": -11.7, "upper_mark_eV": -10.4}, "Y 4d": {"electrons_per_atom": 1.4, "centre_eV": -2.59, "lower_mark_eV": -6.6, "upper_mark_eV": -1.2}, "Cu 3d": {"electrons_per_atom": 9.2, "centre_eV": -2.77, "lower_mark_eV": -4.3, "upper_mark_eV": -0.8}, "O 2p": {"electrons_per_atom": 5.2, "centre_eV": -1.97, "lower_mark_eV": -4.2, "upper_mark_eV": -0.5}}, "shares_within_0.3_eV_of_the_valence_band_top_percent": {"O 2p": 73, "Cu 3d": 19, "Ba 5d": 3, "the rest": 6}, "shares_within_0.3_eV_of_the_conduction_band_bottom_percent": {"O 2p": 51, "Cu 3d": 36, "Ba 5d": 3, "the rest": 9}, "shares_of_the_highest_filled_state_percent": {"O 2p": 55, "Cu 3d": 32, "Ba 5d": 3, "the rest": 10}, "shares_of_the_lowest_empty_state_percent": {"O 2p": 49, "Cu 3d": 37, "Ba 5d": 3, "the rest": 11}}, "ground_state": {"method": "r²SCAN", "program": "our DFT code", "energy_above_hull_meV_per_atom": 47, "magnetic_order": "antiferromagnetic"}, "notes_on_the_results": {"notes": ["The highest energy at which Ba 5p holds most of the states is −10.65 eV, and the next band begins 5.25 eV above that.", "The remaining notes are on the crystal's structure and ground state.", "Without a U, the gap in r²SCAN of a compound with moments on an open d shell can be several times too narrow."]}, "run_times": {"this_property": ["Our DFT code, r²SCAN single point with density of states, 2 runs (42 atoms, 48 k-points, 280-point k-mesh for the density of states, spin-polarised): 12 to 13 min each on 16 vCPUs (AMD EPYC).", "Of these, the runs added for the analysis of the shells (methods run: r²SCAN) used 3.5 vCPU-hours.", "Of these, the runs added for the analysis of the band edges (methods run: r²SCAN) used 3.2 vCPU-hours.", "A calculation may also rest on runs that weren't added for it."]}}